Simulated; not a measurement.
{"property": "capture of carriers at a defect's level", "host": "germanium", "formula": "Ge", "space_group": "Fd-3m", "defect": "C on a site of Ge next to N on a site of Ge", "symbol": "C_Ge–N_Ge", "level": "(-2/-3)", "series": ["Capture at the levels of C_Ge–N_Ge in germanium", "Capture at the (-2/-3) level of C_Ge in germanium, alone and with a neighbouring defect", "Capture at the (-2/-3) level of N_Ge in germanium, alone and with a neighbouring defect"], "method": "Every value is calculated by DFT, and not measured, in our plane-wave PAW DFT code. Each is under its method's name: the screened hybrid HSE06; DD-r²SCAN, which is r²SCAN with a share of 1/ε∞ = 0.065 of unscreened exact exchange; the middle-range hybrid HISS; or plain r²SCAN, whose gap is too narrow. The cell has 216 sites, on the measured lattice (at 298 K, doi:10.1107/S0021889875010965), with a shifted 2×2×2 k-mesh and smooth cutoffs centred on 480 eV (HSE06 and HISS) and 510 eV (DD-r²SCAN and r²SCAN). The defect's runs and the band edges take large frozen cores for Ge. Each charge's start came from a search of many sites, shapes and spins in r²SCAN and HSE06, on an earlier build. HSE06 relaxed those starts. To find two states that a downhill path joins, one charge's structure is then given the other charge and relaxed. Each method relaxed both states at those spins, and followed each along the line through the minima, with closed shells kept unpolarised. Lower electronic states were searched for at both minima's structures, and not at the other points. The points take a looser SCF tolerance than the default, which moved a test's energy by under 0.2 meV. Where the carrier leaves its orbital on the defect, the difference of the two curves is extended as a straight line. Levels have Kumagai and Oba's correction (Phys. Rev. B 89, 195205), and count from that method's own band edges. Cross-sections follow Alkauskas, Yan and Van de Walle (Phys. Rev. B 90, 075202), on each method's anharmonic curves. All take HSE06's electron–phonon coupling with the bands within 26 meV of the edge, uncorrected for the cell's charge, and a point charge's Sommerfeld factor at HSE06's harmonic mean mass. That analysis is by our own code. There is no spin–orbit coupling, dispersion term, vibrational entropy or narrowing of the gap by vibrations.", "lab_check": {"result": "This kind missed most of the marks that were set before it was compared with measurements. Only its levels passed. The figures are HSE06's, mostly for Si, Ge and GaN, and no gate oxide or silicon nitride was checked.", "levels": "Passed in HSE06 and DD-r²SCAN, and missed in the other two. 55 of 57 were found, and missed by 0.13 eV on average (10% of the gap), and by up to 0.67. DD-r²SCAN's missed by 0.13, HISS's by 0.18 and r²SCAN's by 0.28. Differences within a host missed by 0.14 eV, which is 90% of their mean size, though those over 0.2 eV had the right sign in 93% of pairs. The only three in oxides (Ga₂O₃ and ZnO) were all about 0.4 eV too shallow (34 to 71% of their depth). HSE06's gaps of GaN and AlN are 8% too narrow, and the other hybrids' 5 to 16% too wide. Oxides' gaps may be further off.", "relaxation_energies": "Missed. 20 were too large by 0.17 eV on average (53% of the measured mean), as an offset and not a factor, and the other hybrids' were larger still. In GaN about 0.07 eV of that comes from how the measured ones are defined. Changes within a host were good to 28%, and those over 0.1 eV had the right sign in 96% of pairs. Ten phonon energies were 37% too low, largely as they leave out the ions beyond the cell.", "light": "Missed. All 16 energies were too low, by 0.45 eV on average (17%; DD-r²SCAN's missed by 12% and HISS's by 11%) and by up to 1.3 in ZnO, though changes over 0.2 eV within a host all had the right sign. Ten widths in GaN were within 11% on average, but their order was unreliable.", "cross_sections": "Missed badly. 30 of 44 got a value. The 16 that release under three times their relaxation energy were off by a median factor of 10, and by up to 10⁵. The other 14 were off by a median factor of about 6,000, and by up to 10¹⁰ or more, nearly all too low, as were all 7 at attractive centres.", "barriers": "Missed. The cross-sections' own had a value for only 11, which missed by 0.02 eV on average, or as much as their size. Of the 16 classical barriers on the curves, 8 were under 0.1 eV, and the rest were 0.12 to 2.3 eV. So a high barrier or a small cross-section here doesn't show that the real capture is slow."}, "known_error": "A random sample, of 69 levels of 25 defects, was repeated in HSE06 in a cell about twice as large, at one k-point. In gaps over 2 eV the levels moved by 0.3% of the gap on average, the relaxation energies by 1.5% of their mean and the barriers by 5% of theirs. In narrower gaps those were 1.3%, 7% and 27%, the last mostly in a few cases. Cross-sections typically moved under twofold, but at worst by over 10⁵ (in Ge). By the later, fuller set of those repeats, about one in nine distances between the minima, and one in seven Huang–Rhys factors, moved by 10% or more. Searching 26 crossings in all coordinates changed their barriers by about 20% of their mean, and lowered 5 by over 0.1 eV. In a small cell, VASP's HSE06 repeated 172 sums of the two relaxation energies to 0.3% of their mean in the wider gaps, and to 0.5% in the narrower. In one more it ended in another electronic state, and was 55% higher. A barrier that rests on an extended curve is rough. Searching 61 defects again, with three times the random moves, found a lower state at 7 of their 183 stable charges (4%).", "definitions": "Q is the mass-weighted distance along the straight line from the higher charge's minimum (x = 0) to the lower's (x = 1). A charge's relaxation energy is its energy at the other's structure above its own minimum. Its phonon energy is from the cell's curvature along Q about that minimum, and its Huang–Rhys factor counts the phonons in its relaxation. A barrier on the curves is the least classical energy at which the two states meet, with the carrier at its band's edge. Tunnelling or a crossing off the line can make a real activation energy far lower, and a repulsive centre's field adds to it. Marcus's is (released − λ)²/4λ, for the mean relaxation energy λ, where the two are within twofold. A capture is inverted if it releases more than the final charge's relaxation energy. Light's energies are vertical ones, between the level and that band's edge. They're given where they lie in the gap and both charges keep the carrier on the defect, and don't show that it glows. A width is at half height, for a Gaussian. It takes one vibration along the line for all those in the cell, and so is narrower than they would give wherever soft and stiff ones both take part. A cross-section is for direct capture by many phonons alone, into one final structure, and is the coefficient over √(3kT/m), with the density-of-states mass. It leaves out capture through excited or hydrogen-like states, other vibrations, Auger capture and light, so a real one can be far larger. The carrier is taken to be in its band, though many oxides trap holes by themselves. A host's atom between the sites, with an empty site beside it, has sometimes just swung aside by about 1 Å, with its bonds whole. A small v is a vacancy.", "notes_with_values_in_HSE06_unless_they_name_another_method": ["Some of these results are doubtful; see the notes after them."], "band_gap_eV": {"HSE06": 0.79, "DD-r²SCAN": 0.7, "HISS": 1.06, "r²SCAN": 0.45}, "level_above_valence_band_eV": {"HSE06": 0.62, "DD-r²SCAN": 0.6, "HISS": 0.83, "r²SCAN": 0.48}, "distance_between_the_minima_u½Å": {"HSE06": 2.76, "DD-r²SCAN": 2.54, "HISS": 2.81, "r²SCAN": 1.98}, "longest_move_of_an_atom_Å": {"HSE06": 0.13, "DD-r²SCAN": 0.12, "HISS": 0.14, "r²SCAN": 0.09}, "states": [{"charge": -2, "net_spin_μB": 1, "structure_in_HSE06": "One N lies between the sites, with 1 C at 1.23 Å and 1 Ge at 1.85 Å. One C lies 0.63 Å from a 4-fold site of Ge, with 1 N at 1.23 Å and 2 Ge at 2.04 to 2.10 Å. A 4-fold site of Ge is empty, 3.02 Å from the N and 2.97 Å from the C. Those two atoms are 1.23 Å apart.", "relaxation_energy_eV": {"HSE06": 0.09, "DD-r²SCAN": 0.08, "HISS": 0.13, "r²SCAN": 0.05}, "phonon_energy_meV": {"HSE06": 11, "DD-r²SCAN": 11, "HISS": 12, "r²SCAN": 10}, "Huang_Rhys_factor": {"HSE06": 8.3, "DD-r²SCAN": 7.2, "HISS": 11.0, "r²SCAN": 4.4}}, {"charge": -3, "net_spin_μB": 0, "structure_in_HSE06": "One N lies between the sites, with 1 C at 1.23 Å and 1 Ge at 1.85 Å. One C lies 0.62 Å from a 4-fold site of Ge, with 1 N at 1.23 Å and 2 Ge at 2.04 to 2.10 Å. A 4-fold site of Ge is empty, 3.03 Å from the N and 2.96 Å from the C. Those two atoms are 1.23 Å apart.", "relaxation_energy_eV": {"HSE06": 0.12, "DD-r²SCAN": 0.1, "HISS": 0.14, "r²SCAN": 0.07}, "phonon_energy_meV": {"HSE06": 11, "DD-r²SCAN": 12, "HISS": 12, "r²SCAN": 12}, "Huang_Rhys_factor": {"HSE06": 10.0, "DD-r²SCAN": 8.9, "HISS": 11.0, "r²SCAN": 5.6}}], "electron_capture": {"reaction": "C_Ge–N_Ge(-2) + e⁻ → C_Ge–N_Ge(-3)", "centre": "repulsive", "energy_released_eV": {"HSE06": 0.17, "DD-r²SCAN": 0.11, "HISS": 0.23, "r²SCAN": -0.03}, "barrier_on_the_curves_eV": {"HSE06": 0.01, "DD-r²SCAN": 0.0, "HISS": 0.01, "r²SCAN": 0.03}, "Marcus's_barrier_eV": {"HSE06": 0.01, "DD-r²SCAN": 0.0, "HISS": 0.02, "r²SCAN": 0.03}, "emitted_light_eV": {"HSE06": 0.06, "HISS": 0.09}, "absorbed_light_that_frees_the_carrier_eV": {"HSE06": 0.26, "DD-r²SCAN": 0.19, "HISS": 0.36}, "direct_multiphonon_cross_section_at_300_K_cm²": {"HSE06": 1.6e-16, "DD-r²SCAN": 1.2e-16, "HISS": 1.3e-16, "r²SCAN": 1.5e-18}, "its_range_among_the_hybrids_in_decades": 0.1, "in_HSE06": {"coupling_eV_per_u½Å": 0.0075, "coupling_taken_at": "C_Ge–N_Ge(-3)", "Sommerfeld_factor_at_300_K": 0.033, "coefficient_at_300_K_cm³_per_s": 4e-09, "cross_section_cm²": {"150 K": 6.8e-17, "450 K": 2e-16}, "its_activation_energy_near_300_K_eV": 0.02}}, "hole_capture": {"reaction": "C_Ge–N_Ge(-3) + h⁺ → C_Ge–N_Ge(-2)", "centre": "attractive", "energy_released_eV": {"HSE06": 0.62, "DD-r²SCAN": 0.6, "HISS": 0.83, "r²SCAN": 0.48}, "barrier_rests_on_an_extended_curve_in": "HISS", "barrier_on_the_curves_eV": {"HSE06": "not found, as the level stops moving", "DD-r²SCAN": "not found, as the level stops moving", "HISS": 1.21, "r²SCAN": "not found, as the level stops moving"}, "Marcus's_barrier_eV": {"HSE06": 0.65, "DD-r²SCAN": 0.7, "HISS": 0.89, "r²SCAN": 0.78}, "emitted_light_eV": {"HSE06": 0.53, "DD-r²SCAN": 0.52, "HISS": 0.7, "r²SCAN": 0.43}, "its_width_at_0_K_eV": {"HSE06": 0.05, "DD-r²SCAN": 0.06, "HISS": 0.08, "r²SCAN": 0.04}, "absorbed_light_that_frees_the_carrier_eV": {"HSE06": 0.74, "DD-r²SCAN": 0.7, "HISS": 0.97}, "doubts_on_the_cross_section": "An attractive centre often captures much faster through its hydrogen-like states.", "direct_multiphonon_cross_section_at_300_K_cm²": {"HISS": "under 1e-24"}, "in_HSE06": {"coupling_eV_per_u½Å": 0.018, "coupling_taken_at": "C_Ge–N_Ge(-2)", "Sommerfeld_factor_at_300_K": 8.8}}, "agreement_between_methods": {"the_level_lies": {"in the gap's upper half": "HSE06, DD-r²SCAN and HISS", "outside the gap": "r²SCAN"}, "the_electron's_capture_is": {"inverted": "HSE06, DD-r²SCAN and HISS", "not inverted": "r²SCAN"}, "the_hole's_capture_is": {"inverted": "HSE06, DD-r²SCAN, HISS and r²SCAN"}, "range_of_λ_among_the_hybrids_as_percent_of_its_mean": 41}, "atoms_in_HSE06": {"orbital_that_takes_the_carrier": "By Löwdin's projections at x = 0.5 and one k-point, which can make like atoms differ, it has 22% on Ge4 (mostly p), 7% on Ge2 (mostly p) and 6% on Ge8 (mostly p), and 25% on the half of the atoms that is furthest from the defect.", "bonds_and_near_distances_that_change_most_Å_from_-2_to_-3": ["Ge2–Ge8 2.543 → 2.508", "Ge13–Ge8 2.494 → 2.460", "Ge7–Ge12 2.498 → 2.464", "Ge7–Ge4 2.539 → 2.510", "Ge10–Ge4 2.500 → 2.521", "Ge2–Ge11 2.494 → 2.515"], "columns": "atom | place at x = 0, in Å from the defect's middle | move to x = 1, in Å | moments at x = 0 and 1, in μB", "nearest_atoms": ["N1 | 0.01 0.99 0.64 | 0.00 0.00 0.00 | 0.00 0.00", "C1 | -1.00 0.33 0.41 | 0.01 0.00 0.00 | 0.00 0.00", "Ge1 | 1.19 1.61 1.93 | 0.01 0.00 -0.01 | 0.00 0.00", "Ge2 | 2.25 -2.42 0.05 | -0.13 -0.03 0.02 | 0.15 0.00", "Ge3 | -0.18 -2.45 -2.20 | 0.03 0.02 0.03 | 0.02 0.00", "Ge4 | 2.25 -0.22 -2.14 | -0.12 0.01 -0.01 | 0.18 0.00", "Ge5 | -2.00 1.34 -1.05 | 0.02 0.00 -0.01 | 0.00 0.00", "Ge6 | -1.83 -1.18 1.60 | 0.02 -0.02 0.00 | 0.00 0.00", "Ge7 | 1.02 1.34 -3.72 | 0.04 0.05 -0.05 | 0.06 0.00", "Ge8 | 1.04 -4.01 1.62 | 0.04 -0.06 0.05 | 0.07 0.00", "Ge9 | -1.77 -4.07 -1.15 | 0.02 0.00 0.01 | 0.01 0.00", "Ge10 | 3.79 1.43 -1.06 | -0.04 -0.02 -0.06 | 0.02 0.00", "Ge11 | 3.80 -1.38 1.71 | -0.04 -0.05 -0.02 | 0.02 0.00", "Ge12 | 2.36 2.84 -5.20 | 0.00 0.04 -0.04 | 0.03 0.00", "Ge13 | 2.37 -5.49 3.12 | 0.00 -0.04 0.04 | 0.03 0.00"]}, "curves_in_HSE06": {"columns": "x | Q in u½Å | the cell's energy in eV above its own minimum, of C_Ge–N_Ge(-2) | of C_Ge–N_Ge(-3). Brackets mark a point that the curve leaves out, as one charge's electrons are changing their state there or before it, and a dash one that wasn't obtained.", "points": ["-5.23 | -14.45 | 2.666 | –", "-3.55 | -9.82 | 1.338 | (1.879)", "-2.33 | -6.43 | 0.601 | (1.151)", "-1.17 | -3.25 | 0.152 | 0.536", "0.00 | 0.00 | 0.000 | 0.117", "0.25 | 0.69 | 0.006 | 0.066", "0.50 | 1.38 | 0.025 | 0.029", "0.75 | 2.07 | 0.054 | 0.007", "1.00 | 2.76 | 0.089 | 0.000", "2.09 | 5.77 | 0.310 | 0.144", "3.22 | 8.89 | (0.798) | 0.606", "4.35 | 12.03 | – | 1.403", "5.54 | 15.32 | – | 2.598"]}, "host_crystal": {"primitive_cell_Å": ["0.0000 2.8289 -2.8289", "-2.8285 -2.8288 0.0000", "0.0000 2.8289 2.8289"], "supercell_matrix": [[3, 6, 3], [3, 0, 3], [3, 0, -3]], "nearest_image_Å": 17, "means_over_directions_in_HSE06": {"optical_permittivity": 15.36, "static_permittivity": 15.4}, "masses_of_one_band_and_valley_in_HSE06": {"electron": {"density_of_states": 0.21, "harmonic_mean": 0.12}, "hole": {"density_of_states": 0.39, "harmonic_mean": 0.077}}}, "notes_on_the_results": {"notes_with_values_in_HSE06_unless_they_name_another_method": ["In C_Ge–N_Ge(-2), N has left its site.", "C_Ge–N_Ge(-2) is never the lowest charge (a negative U), by at least 0.00 eV: -1 and -3 are equal at 0.62 eV from the valence band's edge.", "In C_Ge–N_Ge(-3), N has left its site.", "In HSE06, DD-r²SCAN and r²SCAN the level stops moving along the line before it reaches the valence band. An excited state, which an extended curve may follow, or other motions could still take it there, so this doesn't show that holes are captured slowly.", "In HSE06, DD-r²SCAN and r²SCAN part of the carrier's orbital lies far from the defect's middle, so its values may depend on the cell's size.", "In r²SCAN the level lies outside the gap, so one of the two charges would give up its carrier to a band."]}, "run_times": ["HSE06 relaxation and search for lower electronic states in our DFT code, 3 runs (216 atoms): 51 to 79 s each on one H100.", "HSE06 in our DFT code: both charges' relaxations, the points of both curves, and the searches for lower electronic states (216 atoms): 576 s on one H100.", "HSE06 relaxation of the perfect supercell, and band edges in the primitive cell, in our DFT code (216 atoms): 23 s on one H200.", "HSE06 electron–phonon couplings with the band edges in our DFT code (216 atoms): 572 s on one H100.", "DD-r²SCAN in our DFT code: both charges' relaxations, the points of both curves, and the searches for lower electronic states (216 atoms): 858 s on one H100.", "DD-r²SCAN relaxation of the perfect supercell, and band edges in the primitive cell, in our DFT code (216 atoms): 24 s on one H200.", "HISS in our DFT code: both charges' relaxations, the points of both curves, and the searches for lower electronic states (216 atoms): 616 s on one H100.", "HISS relaxation of the perfect supercell, and band edges in the primitive cell, in our DFT code (216 atoms): 38 s on one H200.", "r²SCAN in our DFT code: both charges' relaxations, the points of both curves, and the searches for lower electronic states (216 atoms): 6,196 s on 32 vCPUs (Intel Xeon 6975P-C).", "r²SCAN relaxation of the perfect supercell, and band edges in the primitive cell, in our DFT code (216 atoms): 76 s on 32 vCPUs (AMD EPYC)."]}